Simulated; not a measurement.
{"formula": "GdLu3S6", "space_group": "P2_1/m", "property": "electronic permittivity and Born charges", "method": {"name": "HSE06 perturbation theory, with the ions held, on the structure from r²SCAN, in its magnetic order", "program": "dft", "known_error": "In our tests of HSE06 on 15 magnetic insulators, beside four in which it gave no value or didn't finish, the electronic permittivity was typically 6% from the measured one, and no crystal's mean error was much over 10%, except in two compounds of Eu, whose values were 20 and 51% too high."}, "notes": ["The indices and the reflectance, at normal incidence, hold well below the gap and above the vibrations, and the polarisability is by Clausius and Mossotti's relation. A single permittivity is a mean over directions, and the single index and the reflectance follow from the mean electronic permittivity. The principal indices are listed lowest first, and the birefringence is their spread.", "Tensors have x along a and y in the plane of a and b, and a Born tensor is that of the atom at its site's listed position, with a row for each direction of the field. An element's sites are numbered in the structure's order.", "The structure's stability wasn't tested in HSE06.", "The remaining notes are on the crystal's structure and ground state.", "The gap in r²SCAN is typically 20 to 30% too narrow, by our tests.", "r²SCAN can choose the wrong magnetic order, or give one to a crystal that really has none."], "caution": "Some of these results are doubtful; see the notes after them.", "values": {"electronic_permittivity": 6.14, "refractive_index": 2.48, "principal_refractive_indices": [2.453, 2.486, 2.493], "birefringence": 0.04, "reflectance_below_the_gap": 0.18, "electronic_polarisability_Å3_per_formula_unit": 33.5, "electronic_permittivity_tensor": [[6.04, 0, -0.06], [0, 6.18, 0], [-0.06, 0, 6.19]], "born_charges_e": [{"site": "Gd", "mean": 3.85, "tensor": [[3.73, 0, -0.18], [0, 4.0, 0], [-0.35, 0, 3.83]]}, {"site": "Lu1", "mean": 3.77, "tensor": [[3.75, 0, -0.24], [0, 4.14, 0], [-0.07, 0, 3.43]]}, {"site": "Lu2", "mean": 3.8, "tensor": [[3.0, 0, 0.33], [0, 4.02, 0], [0.14, 0, 4.39]]}, {"site": "Lu3", "mean": 3.67, "tensor": [[3.83, 0, 0.1], [0, 3.51, 0], [0.36, 0, 3.66]]}, {"site": "S1", "mean": -2.49, "tensor": [[-2.27, 0, -0.33], [0, -2.9, 0], [-0.33, 0, -2.29]]}, {"site": "S2", "mean": -2.59, "tensor": [[-3.09, 0, -0.05], [0, -2.29, 0], [-0.04, 0, -2.4]]}, {"site": "S3", "mean": -2.41, "tensor": [[-2.53, 0, 0.42], [0, -2.21, 0], [0.25, 0, -2.47]]}, {"site": "S4", "mean": -2.57, "tensor": [[-2.7, 0, -0.43], [0, -2.95, 0], [-0.21, 0, -2.04]]}, {"site": "S5", "mean": -2.48, "tensor": [[-1.84, 0, 0.19], [0, -2.44, 0], [0.24, 0, -3.16]]}, {"site": "S6", "mean": -2.57, "tensor": [[-1.88, 0, 0.21], [0, -2.88, 0], [0.01, 0, -2.94]]}]}, "structure": {"cell": {"a": 10.881, "b": 3.884, "c": 11.114, "beta": 109.04}, "sites": [["Gd", "2e", 0.0472, 0.25, 0.1941], ["Lu", "2e", 0.161, 0.25, 0.5859], ["Lu", "2e", 0.4383, 0.25, 0.333], ["Lu", "2e", 0.6815, 0.25, 0.0014], ["S", "2e", 0.1153, 0.25, 0.9635], ["S", "2e", 0.3948, 0.25, 0.5602], ["S", "2e", 0.4769, 0.25, 0.1126], ["S", "2e", 0.7379, 0.25, 0.7728], ["S", "2e", 0.8038, 0.25, 0.2507], ["S", "2e", 0.9188, 0.25, 0.5945]], "relaxed_in": "r²SCAN", "starting_structure": "a measured one from the Crystallography Open Database"}, "ground_state": {"method": "r²SCAN", "program": "dft", "energy_above_hull_meV_per_atom": 3, "magnetic_order": "ferromagnetic", "kind_of_order_is_decided_in_this_method": false}, "notes_on_the_results": {"notes": ["Those differ slightly, which adds to the error of any difference between the runs, and can by itself fail a check.", "The field's first k-mesh was too coarse, so HSE06's response is from a finer one.", "Where the gap without exact exchange is narrow or closed, as it is here, HSE06's electronic permittivity can be far off.", "The remaining notes are on the crystal's structure and ground state.", "The magnetic order is undecided, since the lowest states are too close to rank with confidence.", "The gap depends on the order: in r²SCAN and on the same k-points, another state, with opposed spins and no net moment, has a gap that is 0.05 eV wider."]}, "run_times": {"this_property": ["HSE06 single point (20 atoms, 18 k-points, spin-polarised): 70 s on 16 vCPUs (AMD EPYC).", "HSE06 DFPT permittivity and Born charges with their ground state (20 atoms, 18 k-points, spin-polarised): 51 min on 32 vCPUs (Intel Xeon).", "PBEsol single point (20 atoms, 24 k-points, spin-polarised): 29 s on 4 vCPUs (AMD EPYC).", "PBEsol single point (20 atoms, 90 k-points, spin-polarised): 21 s on 16 vCPUs (AMD EPYC).", "PBEsol single point with band energies, 2 runs (20 atoms, 90 k-points, spin-polarised): 20 s (bands at 5 k-points) and 43 s (bands at 114 k-points) on 16 vCPUs (AMD EPYC).", "HSE06 DFPT permittivity and Born charges with their ground state (20 atoms, 84 k-points, further k-points of its own for the field's response, spin-polarised): 64 min on 32 vCPUs (AMD EPYC).", "Together these used 62 vCPU-hours."]}}